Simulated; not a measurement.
{"formula": "NaY(BH4)4", "space_group": "C222_1", "property": "dielectric response", "method": {"name": "r²SCAN perturbation theory, at 0 K", "program": "dft", "known_error": "In our tests against measurements, in r²SCAN, electronic permittivities of main-group and closed-shell compounds were typically 4% too high (65 crystals)."}, "notes": ["Harmonic stretches of bonds to H lie several per cent above the real ones.", "The indices and the reflectance, at normal incidence, hold well below the gap and above the vibrations, and the polarisability is by Clausius and Mossotti's relation. A single permittivity is a mean over directions, and the single index and the reflectance follow from the mean electronic permittivity. The principal indices are listed lowest first, and the birefringence is their spread.", "Tensors have x along a and y in the plane of a and b, and a Born tensor is that of the atom at its site's listed position, with a row for each direction of the field. An element's sites are numbered in the structure's order.", "The listed frequencies are harmonic, at Γ and transverse, with each degenerate set given once. Stability away from Γ wasn't calculated.", "The remaining notes are on the crystal's structure and ground state.", "The gap in r²SCAN is typically 20 to 30% too narrow, by our tests."], "caution": "Some of these results are doubtful; see the notes after them.", "structure": {"cell": {"a": 8.561, "b": 12.145, "c": 9.133}, "sites": [["Na", "4a", 0.0645, 0, 0], ["Y", "4b", 0, 0.6547, 0.25], ["B", "8c", 0.0019, 0.2276, 0.9698], ["B", "8c", 0.2382, 0.4614, 0.7508], ["H", "8c", -0.0003, 0.1729, 0.4211], ["H", "8c", 0.0314, 0.3241, 0.9998], ["H", "8c", 0.102, 0.1976, 0.8807], ["H", "8c", 0.125, 0.2255, 0.5942], ["H", "8c", 0.1411, 0.4948, 0.8395], ["H", "8c", 0.1438, 0.0149, 0.7433], ["H", "8c", 0.1755, 0.466, 0.6291], ["H", "8c", 0.236, 0.1362, 0.2764]], "relaxed_in": "r²SCAN", "starting_structure": "a calculated one from the Materials Project"}, "values": {"static_permittivity": null, "electronic_permittivity": 2.33, "ionic_permittivity": null, "refractive_index": 1.53, "principal_refractive_indices": [1.523, 1.524, 1.532], "birefringence": 0.009, "reflectance_below_the_gap": 0.043, "electronic_polarisability_Å3_per_formula_unit": 17.4, "static_permittivity_tensor": null, "electronic_permittivity_tensor": [[2.35, 0, 0], [0, 2.32, 0], [0, 0, 2.32]], "born_charges_e": [{"site": "Na", "mean": 1.17, "tensor": [[1.15, 0, 0], [0, 1.26, 0.17], [0, -0.13, 1.11]]}, {"site": "Y", "mean": 2.68, "tensor": [[2.73, 0, -0.04], [0, 2.68, 0], [0.04, 0, 2.64]]}, {"site": "B1", "mean": 0.08, "tensor": [[0.11, 0.01, 0], [-0.04, 0.03, 0], [0, 0.02, 0.11]]}, {"site": "B2", "mean": 0.11, "tensor": [[0.12, 0.06, -0.01], [-0.02, 0.09, -0.01], [0.04, 0, 0.11]]}, {"site": "H1", "mean": -0.18, "tensor": [[-0.04, -0.02, -0.01], [-0.02, -0.23, -0.19], [-0.01, -0.19, -0.27]]}, {"site": "H2", "mean": -0.27, "tensor": [[-0.11, -0.03, -0.01], [-0.03, -0.45, 0.04], [0, 0.15, -0.25]]}, {"site": "H3", "mean": -0.29, "tensor": [[-0.23, 0.08, 0.1], [0.05, -0.24, 0.1], [0.15, 0.07, -0.39]]}, {"site": "H4", "mean": -0.27, "tensor": [[-0.27, 0.01, -0.1], [-0.04, -0.2, -0.15], [-0.17, -0.12, -0.35]]}, {"site": "H5", "mean": -0.28, "tensor": [[-0.43, -0.06, 0.18], [-0.1, -0.18, 0], [0.11, -0.05, -0.22]]}, {"site": "H6", "mean": -0.23, "tensor": [[-0.43, 0.22, -0.02], [0.19, -0.16, 0], [-0.01, 0, -0.11]]}, {"site": "H7", "mean": -0.31, "tensor": [[-0.37, -0.12, -0.12], [-0.13, -0.19, 0], [-0.08, 0.04, -0.38]]}, {"site": "H8", "mean": -0.28, "tensor": [[-0.28, -0.21, -0.03], [-0.07, -0.44, -0.05], [-0.01, -0.04, -0.11]]}], "infrared_active_frequencies_cm-1": [33, 34, 54, 59, 68, 87, 93, 103, 111, 119, 147, 152, 155, 165, 171, 171, 183, 184, 187, 195, 198, 204, 208, 223, 229, 387, 400, 407, 420, 433, 445, 470, 476, 486, 493, 503, 504, 511, 513, 537, 550, 553, 578, 1091, 1091, 1092, 1096, 1096, 1097, 1109, 1114, 1119, 1121, 1121, 1123, 1199, 1202, 1204, 1206, 1209, 1231, 1260, 1261, 1270, 1270, 1273, 1278, 1290, 1291, 1298, 1303, 1303, 1305, 2297, 2297, 2298, 2299, 2306, 2310, 2321, 2321, 2326, 2338, 2338, 2340, 2348, 2354, 2355, 2359, 2362, 2368, 2533, 2534, 2551, 2579, 2580, 2582], "permittivity_that_each_adds": null, "other_optical_frequencies_cm-1": [48, 76, 121, 152, 168, 179, 186, 210, 401, 444, 469, 524, 537, 574, 1091, 1097, 1113, 1120, 1204, 1234, 1267, 1280, 1302, 1303, 2301, 2308, 2317, 2344, 2353, 2372, 2553, 2580], "highest_polar_longitudinal_frequency_cm-1": 2586}, "ground_state": {"method": "r²SCAN", "program": "dft", "energy_above_hull_meV_per_atom": 14, "magnetic_order": "none"}, "notes_on_the_results": {"notes": ["The static permittivity is too unsure to count as a result. A polar vibration, at 33 cm⁻¹, is too near zero to tell whether the crystal would distort, since for such a vibration a real frequency under 60 cm⁻¹ can't be told from an imaginary one. As calculated, the static permittivity would be 6.23 along a, 3.88 along b and 4.91 along c, with a mean of 5.01. The polar vibrations' mean frequency, weighted by what each adds and taken over inverse squares, is only roughly 67 cm⁻¹.", "The lowest optical vibration's kinetic energy is 39% B, 31% Y, 18% H and 12% Na, and the highest one's 91% H.", "The stiffness against its softest strain is too small, or too uncertain, to tell whether the structure is mechanically stable."]}, "run_times": {"this_property": ["r²SCAN DFPT Γ-point phonons, permittivity and Born charges with their ground state (44 atoms, 3×3×3 k-mesh, further k-points of its own for the field's response): 72 s on 16 vCPUs (AMD EPYC)."]}}